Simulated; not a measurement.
{"formula": "Fe2ZnGa", "space_group": "P4/mmm", "property": "relaxed structure and formation energy", "method": {"name": "r²SCAN", "program": "dft", "known_error": "On magnetic metals in our tests, it missed measured formation enthalpies by 0.08 eV per atom and volumes by 2% on average. Its competing phases and elements may have used any of our builds. Put on one zero, their energies agreed within 0.13 meV per atom in nine of ten, but about one magnetic run in fifty ended in another state."}, "notes": ["A learned potential took the relaxation's first steps, and DFT finished it. No distortion of lower symmetry was looked for, except any that an order of spins or orbitals brings, so the crystal may be unstable against one.", "The hull is built from a list of measured and predicted phases of these elements, in the same method. Most of those were relaxed by a learned potential and then loosely by DFT, which in a few left the potential's cell as it was.", "In our tests the cohesive energies of 22 transition metals missed by 0.4 eV per atom on average, and a compound carries its elements' errors in proportion.", "The states at the Fermi level are averaged over about 0.1 eV.", "r²SCAN puts the magnetic metals Cr, Fe and Co too low in energy beside many of their compounds, so one that has been made can seem unstable, most of all where that element is among its competing phases. In our tests, the formation energies of CoSb, Co₂P, Zr₂Co, HfCo₂, FeGe, FeSi and Cr₃Si lay about 0.1 to 0.2 eV per atom above measured ones, but those of Pt's alloys with Cr or Fe (CrPt₃, FePt, FePt₃ and Fe₃Pt) lay about as far below.", "r²SCAN can give a metal moments that are too large, or that the real one lacks, and can choose the wrong order."], "values": {"formation_energy_eV_per_atom": -0.07, "energy_above_hull_meV_per_atom": 22, "cohesive_energy_eV_per_atom": 3.48, "band_gap_eV": 0.0, "states_at_fermi_level_per_eV_per_atom": 0.52, "unenhanced_sommerfeld_coefficient_mJ_per_K2_per_mol_of_atoms": 1.22, "density_g_per_cm3": 8.02, "volume_Å3_per_atom": 12.77, "magnetic_order": "antiferromagnetic", "kind_of_order_is_decided_in_this_method": true, "net_moment_μB_per_formula_unit": 0.0, "dimensions_of_bonding": 3, "is_polar": false, "nearest_neighbours_Å": {"Fe–Fe": 2.59, "Zn–Ga": 2.59}, "neighbours": {"Fe": "4 Fe at 2.59 Å, 4 Zn at 2.64 Å and 4 Ga at 2.64 Å [cuboctahedron]", "Zn": "4 Ga at 2.59 Å and 8 Fe at 2.64 Å [cuboctahedron]", "Ga": "4 Zn at 2.59 Å and 8 Fe at 2.64 Å [cuboctahedron]"}, "shortest_distances_of_other_pairs_Å": {"Zn–Zn": 3.67, "Ga–Ga": 3.67}, "lowest_mixture_of_other_formulas": [{"formula": "Fe3Ga", "space_group": "Pm-3m", "share_of_atoms": 0.556, "formation_energy_eV_per_atom": -0.126, "structure_is_from": "the Materials Project"}, {"formula": "Zn", "share_of_atoms": 0.25}, {"formula": "Fe3Ga4", "space_group": "C2/m", "share_of_atoms": 0.194, "formation_energy_eV_per_atom": -0.113, "structure_is_from": "the Materials Project"}], "energy_above_that_mixture_meV_per_atom": 22}, "structure": {"cell": {"a": 3.666, "c": 3.802}, "sites": [["Fe", "2e", 0, 0.5, 0.5], ["Zn", "1a", 0, 0, 0], ["Ga", "1c", 0.5, 0.5, 0]], "relaxed_in": "r²SCAN", "before_relaxation": {"source": "a guess, made by putting other elements into a known structure and scaling its cell", "space_group": "P4/mmm", "cell": {"a": 3.791, "c": 3.544}, "sites": [["Fe", "2e", 0, 0.5, 0.5], ["Zn", "1a", 0, 0, 0], ["Ga", "1c", 0.5, 0.5, 0]]}}, "notes_on_the_results": {"notes": ["The formation energy is relative to ferromagnetic bcc Fe, hcp Zn and α-Ga.", "Another structure of this formula, one built by analogy with a form of Ni₂ZnGa, in space group I4/mmm, is level with the crystal, and has nearly the same volume."]}, "run_times": {"relaxation_and_ground_state": ["The learned potential PET-OMat, first guess at the structure, which DFT may not use (4 atoms): 7 s on 4 vCPUs (Intel Xeon).", "r²SCAN single point, 19 runs: from 6 s (4 atoms, 180 k-points, spin-polarised) to 22 s (16 atoms, 216 k-points, spin-polarised, light settings) on 4 vCPUs (AMD EPYC), summing to 3.6 min.", "r²SCAN single point (16 atoms, 256 k-points, spin-polarised, light settings): 7 s on 16 vCPUs (AMD EPYC).", "r²SCAN relaxation (4 atoms, 686 k-points, spin-polarised, 6 steps): 16 s on 4 vCPUs (AMD EPYC).", "r²SCAN relaxation, 5 runs (spin-polarised): from 10 s (8 atoms, 384 k-points, 6 steps) to 18 s (4 atoms, 3,888 k-points, 5 steps) on 16 vCPUs (AMD EPYC), summing to 63 s.", "r²SCAN single point with band energies (8 atoms, 968 k-points, bands at 205 k-points, spin-polarised): 13 s on 16 vCPUs (AMD EPYC).", "Together these used 38 vCPU-minutes."]}}